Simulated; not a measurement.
{"formula": "MgB2", "space_group": "P6/mmm", "property": "the optical frequencies, with the atoms that move in each", "method": {"name": "lattice dynamics at Γ, starting from the crystal as relaxed in r²SCAN+D3", "program": "our DFT code", "run_in": "r²SCAN+D3", "as_run": ["Our DFT code calculated the vibrations at Γ by perturbation theory in r²SCAN+D3, for the relaxed crystal."], "in_general": "The harmonic frequencies at the zone centre of the primitive cell are calculated in the ground state's own method and magnetic order, for a metal or an insulator. They leave out the longitudinal shift, anharmonicity and the rest of the zone, so they can't show that a crystal is stable. Against 15 or more crystals' measurements, r²SCAN's and HSE06's highest frequency was typically 2 or 3% off, more if soft. Our DFT code gives the force constants, or VASP the forces on displaced atoms, from which our own scripts take them. The scripts impose the crystal's symmetry and the acoustic sum rule, and find the modes."}, "notes": ["Our DFT code calculated the vibrations at Γ by perturbation theory in r²SCAN+D3, for the relaxed crystal."], "values": {"lowest_optical_vibration_at_Γ_in_cm⁻¹": 351, "highest_vibration_at_Γ_without_the_longitudinal_shift_in_cm⁻¹": 716}, "structure": {"cell": {"a": 3.055, "c": 3.488}, "sites": [["Mg", "1a", 0, 0, 0], ["B", "2d", "1/3", "2/3", 0.5]], "relaxed_in": "r²SCAN+D3", "starting_structure": "a measured one from the Crystallography Open Database"}, "notes_on_the_results": {"notes": ["Optical vibrations at Γ in cm⁻¹, each with the element that has the largest share of its kinetic energy: 351 (×2, 53% B), 417 (53% B), 548 (×2, 100% B), 716 (100% B).", "Each element's frequency in cm⁻¹, if one of its atoms moved in every primitive cell, all in step, with the other atoms held, as a root mean square over sites and directions: Mg 257 and B 472. That leaves out the forces between an atom and its own copies, the nearest 3.1 Å away, so an atom that moved alone could be far faster. The root mean square of all the frequencies at Γ, with the three acoustic ones as zero, is 413 cm⁻¹."]}, "run_times": {"this_calculation": ["Our DFT code, r²SCAN+D3 DFPT Γ-point phonons with their ground state (3 atoms, 8,379 k-points): 1.9 min on 16 vCPUs (Intel Xeon)."]}}